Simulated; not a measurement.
{"formula": "MgTi3N", "space_group": "Pm-3m", "property": "phonon-limited electrical resistivity", "method": {"name": "Harmonic phonons and their coupling to the electrons by linear response in r²SCAN, without spin–orbit coupling, and then the Boltzmann equation, whose result our own script scales to the converged plasma energy", "program": "dft", "known_error": "In our tests it gave 0.35 to 1.6 times the measured resistivities of 37 compounds, and typically 0.85 times."}, "notes": ["The mesh of phonons stands for a supercell 13 Å wide. The electrons' smearing of 0.4 eV, with which the phonons were calculated, can hide a weak charge-density wave. For the sums over the Fermi surface, the phonons and their coupling were interpolated onto a much denser mesh.", "The wire is a square one along an edge of the cubic cell, whose walls scatter every electron diffusely. Wires in other directions may differ: in our two tests on cubic metals, they gave up to 7% more in NiAl, and about twice as much in ReO₃.", "In our tests on 20 superconductors, λ in r²SCAN was typically 1.5 times the value inferred from experiment."], "caution": "Some of these results are doubtful; see the notes after them.", "values": {"resistivity_300K_microohm_cm": 39, "resistivity_rise_300K_percent_per_K": 0.4, "resistivity_77K_microohm_cm": 4.1, "resistivity_of_8nm_wire_along_best_of_three_axes_300K_microohm_cm": 59, "current_weighted_mean_free_path_300K_nm": 4.0, "drude_lifetime_300K_fs": 12, "electronic_thermal_conductivity_by_wiedemann_franz_300K_W_per_m_K": 19, "plasma_energy_eV": 3.2, "root_mean_square_fermi_speed_1e6_m_per_s": 0.32, "states_of_both_spins_at_fermi_level_per_eV_per_atom": 0.58, "electron_phonon_coupling_lambda": 0.35, "transport_electron_phonon_coupling": 0.38, "phonon_energy_below_which_half_of_the_transport_coupling_lies_meV": 24, "phonon_energy_below_which_half_of_the_resistivity_at_77K_lies_meV": 21}, "structure": {"cell": {"a": 4.178}, "sites": [["Mg", "1a", 0, 0, 0], ["Ti", "3c", 0, 0.5, 0.5], ["N", "1b", 0.5, 0.5, 0.5]], "relaxed_in": "r²SCAN", "starting_structure": "a calculated one from the Open Quantum Materials Database"}, "ground_state": {"method": "r²SCAN", "program": "dft", "energy_above_hull_meV_per_atom": 97, "magnetic_order": "none"}, "notes_on_the_results": {"notes": ["In μΩ cm, the resistivity is 1207 times the transport coupling, λ_tr, over the square of the plasma energy in eV, times 0.90 for how fully 300 K excites the phonons, and times 0.99 for the rest: the current favours the states that scatter least, and the bands change within kT of the Fermi level. The rise with temperature and the value at 77 K are by Ziman's formula, which at 77 K lay 10 to 80% above the full Boltzmann equation in our tests.", "The mean free path isn't scaled to the converged plasma energy, and its convergence with the mesh for the Fermi surface wasn't checked. With an eighth of the points on the mesh for the Fermi surface, the resistivity comes out within 1%, and the wire's differs by under 1%. The full mesh's density of states is within 3% of the converged one. The phonons' own mesh wasn't refined. The phonons were calculated directly at none of the wavevectors that would double the primitive cell, so an instability there could be missed."]}, "run_times": {"this_property": ["r²SCAN single point, 2 runs (5 atoms): 2 s (128 k-points) and 5 s (1,372 k-points) on 4 vCPUs (Intel Xeon 6975P-C).", "r²SCAN relaxation (5 atoms, 500 k-points, 3 steps): 6 s on 4 vCPUs (Intel Xeon Platinum 8488C).", "r²SCAN DFPT electron–phonon coupling with its ground state, Boltzmann resistivity and Eliashberg equations (5 atoms, 9×9×9 k-mesh, 3×3×3 q-mesh, 24×24×24 fine k- and q-mesh): 2.1 min on 16 vCPUs (AMD EPYC).", "Together these used 34 vCPU-minutes."]}}